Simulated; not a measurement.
{"formula": "MgAg3Zn8", "space_group": "P3m1", "property": "relaxed structure and formation energy", "method": {"name": "r²SCAN", "program": "dft", "known_error": "On alloys and other crystals with few anions or none in our tests, it missed measured formation enthalpies by 0.05 eV per atom and volumes by 1.5% on average. Its competing phases and elements may have used any of our builds. Put on one zero, their energies agreed within 0.13 meV per atom in nine of ten, but about one magnetic run in fifty ended in another state."}, "notes": ["A learned potential took the relaxation's first steps, and DFT finished it. No distortion of lower symmetry was looked for, except any that an order of spins or orbitals brings, so the crystal may be unstable against one.", "The hull is built from a list of measured and predicted phases of these elements, in the same method. Most of those were relaxed by a learned potential and then loosely by DFT, which in a few left the potential's cell as it was.", "In our tests the cohesive energies of 22 transition metals missed by 0.4 eV per atom on average, and a compound carries its elements' errors in proportion.", "The states at the Fermi level are averaged over about 0.1 eV.", "A label such as Ag1 counts that element's sites, in the structure's order.", "The formation energy is relative to hcp Mg, fcc Ag and hcp Zn.", "Our list of phases has no other structure of this formula, so none was compared."], "values": {"formation_energy_eV_per_atom": -0.075, "energy_above_hull_meV_per_atom": 3, "cohesive_energy_eV_per_atom": 1.92, "band_gap_eV": 0.0, "states_at_fermi_level_per_eV_per_atom": 0.2, "unenhanced_sommerfeld_coefficient_mJ_per_K2_per_mol_of_atoms": 0.47, "density_g_per_cm3": 7.92, "volume_Å3_per_atom": 15.22, "magnetic_order": "none", "dimensions_of_bonding": 3, "is_polar": true, "nearest_neighbours_Å": {"Zn–Zn": 2.47, "Ag–Zn": 2.92, "Mg–Zn": 2.95}, "neighbours": {"Mg": "12 Zn (3 at 2.95, 3 at 2.96 and 6 at 2.98 Å) and 4 Ag (3 at 3.07 and 1 at 3.08 Å)", "Ag1": "12 Zn (6 at 2.93, 3 at 2.97 and 3 at 2.99 Å), 1 Mg at 3.08 Å and 3 Ag at 3.10 Å", "Ag2": "12 Zn (3 at 2.92, 3 at 2.95 and 6 at 2.97 Å) and 4 Ag (3 at 3.10 and 1 at 3.17 Å)", "Ag3": "12 Zn (3 at 2.94, 3 at 2.95 and 6 at 2.99 Å), 3 Mg at 3.07 Å and 1 Ag at 3.17 Å", "Zn1": "6 Zn (3 at 2.53 and 3 at 2.54 Å) and 6 Ag (3 at 2.95 and 3 at 2.97 Å) [icosahedron]", "Zn2": "6 Zn (3 at 2.55 and 3 at 2.57 Å), 3 Ag at 2.95 Å and 3 Mg at 2.96 Å [icosahedron]", "Zn3": "6 Zn (2 at 2.48, 1 at 2.54 and 3 at 2.57 Å), 4 Ag (1 at 2.92, 2 at 2.93 and 1 at 2.94 Å) and 2 Mg at 2.98 Å [icosahedron]", "Zn4": "6 Zn at 2.47 to 2.57 Å, 1 Mg at 2.95 Å and 5 Ag (2 at 2.97 and 3 at 2.99 Å) [icosahedron]"}, "lowest_mixture_of_other_formulas": [{"formula": "AgZn2", "space_group": "Fd-3m", "share_of_atoms": 0.5, "formation_energy_eV_per_atom": -0.048, "structure_is_by_analogy": true}, {"formula": "MgAgZn4", "space_group": "F-43m", "share_of_atoms": 0.5, "formation_energy_eV_per_atom": -0.109, "structure_is_from": "Alexandria"}], "energy_above_that_mixture_meV_per_atom": 3}, "structure": {"cell": {"a": 5.046, "c": 8.285}, "sites": [["Mg", "1a", 0, 0, 0], ["Ag", "1a", 0, 0, 0.3718], ["Ag", "1b", "1/3", "2/3", 0.4995], ["Ag", "1b", "1/3", "2/3", 0.882], ["Zn", "1c", "2/3", "1/3", 0.4406], ["Zn", "1c", "2/3", "1/3", 0.9392], ["Zn", "3d", 0.497, 0.503, 0.1923], ["Zn", "3d", 0.8366, 0.1634, 0.6884]], "relaxed_in": "r²SCAN", "before_relaxation": {"source": "a calculated one from the Alexandria database", "space_group": "P3m1", "cell": {"a": 5.146, "c": 8.331}, "sites": [["Mg", "1a", 0, 0, 0], ["Ag", "1a", 0, 0, 0.3681], ["Ag", "1b", "1/3", "2/3", 0.5013], ["Ag", "1b", "1/3", "2/3", 0.8823], ["Zn", "1c", "2/3", "1/3", 0.4401], ["Zn", "1c", "2/3", "1/3", 0.9382], ["Zn", "3d", 0.4965, 0.5035, 0.1903], ["Zn", "3d", 0.8375, 0.1625, 0.6886]]}}, "notes_on_the_results": {"notes": ["The relaxed crystal is itself among the listed phases, one from Alexandria.", "No lower state came from starting with parallel spins."]}, "run_times": {"relaxation_and_ground_state": ["The learned potential PET-MAD, first guess at the structure, which DFT may not use (12 atoms): 11 s on 4 vCPUs (AMD EPYC).", "r²SCAN single point, 5 runs (12 atoms): from 12 s (240 k-points, light settings) to 28 s (576 k-points) on 4 vCPUs (AMD EPYC), summing to 99 s.", "r²SCAN relaxation, 2 runs (12 atoms, 4 steps): 8 s (243 k-points) and 18 s (576 k-points) on 16 vCPUs (AMD EPYC).", "r²SCAN single point with band energies (12 atoms, 288 k-points, bands at 173 k-points): 17 s on 16 vCPUs (AMD EPYC).", "Together these used 19 vCPU-minutes."]}}